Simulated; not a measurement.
{"formula": "Ca6Al7O16F", "space_group": "I-42d", "property": "effective masses", "method": {"name": "r²SCAN without spin–orbit coupling or phonons, as the bare bands' conductivity masses, averaged over each edge's carriers at 300 K", "program": "The DFT code and BoltzTraP2 26.3.1", "known_error": "We have no test on bands as narrow as its holes', whose masses depend strongly on the functional, and whose real carriers often hop as small polarons, while in our tests the electrons' masses of 12 semiconductors were 8% off HSE06's."}, "notes": ["A carrier's mass is the harmonic mean over directions.", "The distance to the next band is the least at one k-point, among the states within 0.1 eV of the edge.", "The remaining notes are on the crystal's structure and ground state.", "The gap in r²SCAN is typically 20 to 30% too narrow, by our tests."], "values": {"electron_mass_mₑ": 0.57, "electron_masses_by_direction_mₑ": {"in the ab plane": 0.56, "along c": 0.58}, "electron_density_of_states_mass_mₑ": 0.56, "effective_density_of_conduction_states_at_300_K_per_cm3": 1e+19, "conduction_bottom_at": "Γ", "distance_to_the_next_conduction_band_eV": 1.15, "hole_mass_mₑ": 8.6, "hole_masses_by_direction_mₑ": {"in the ab plane": 8.2, "along c": 9.6}, "hole_density_of_states_mass_mₑ": 9.2, "effective_density_of_valence_states_at_300_K_per_cm3": 7e+20, "valence_top_at": "Γ", "distance_to_the_next_valence_band_eV": 0.0}, "structure": {"cell": {"a": 12.034, "c": 11.802}, "sites": [["Ca", "8c", 0, 0, 0.3058], ["Ca", "8d", 0.1108, 0.25, 0.125], ["Ca", "8d", 0.637, 0.25, 0.125], ["Al", "4a", 0, 0, 0], ["Al", "8d", 0.3738, 0.25, 0.125], ["Al", "16e", 0.0179, 0.728, 0.393], ["O", "16e", 0.0353, 0.1905, 0.7226], ["O", "16e", 0.0606, 0.6006, 0.3357], ["O", "16e", 0.0687, 0.1892, 0.312], ["O", "16e", 0.1501, 0.7159, 0.8196], ["F", "4b", 0, 0, 0.5]], "relaxed_in": "r²SCAN", "starting_structure": "a calculated one from the Materials Project"}, "ground_state": {"method": "r²SCAN", "program": "dft", "energy_above_hull_meV_per_atom": 0, "magnetic_order": "none"}, "notes_on_the_results": {"notes": ["Two bands meet at the valence top, to within 5 meV."]}, "run_times": {"this_property": ["r²SCAN single point with band energies, 5 runs (60 atoms, 16 k-points): from 18 s (bands at 13 k-points) to 6.2 min (bands at 320 k-points) on 16 vCPUs (AMD EPYC), summing to 15 min.", "BoltzTraP2, band interpolation and Boltzmann transport (60 atoms, 17 bands, 135 irreducible k-points): 4 s on 4 vCPUs (AMD EPYC).", "Together these used 3.9 vCPU-hours."]}}